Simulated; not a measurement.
{"formula": "Ca3(PO4)2", "space_group": "R-3m", "property": "point defect", "of": {"defect": "interstitial H"}, "method": {"name": "HSE06 supercell at one k-point, with the atoms held where r²SCAN left them after a search in PBEsol, and corrected for its size", "program": "VASP 6.6.1, with our DFT code for the band gap and the permittivities, and pydefect 0.10.1 for the correction", "known_error": "Hydrogen's levels were 0.09 eV from measured ones on average in eight semiconductors, though in wide gaps it came out deep where a shallow state is also seen."}, "notes": ["Charges from +1 to −1 were calculated, in a supercell of 78 atoms whose images lie 10.1 Å apart. There, at one mean-value k-point, away from Γ, VASP relaxed eleven defect structures with PBEsol, and then, with r²SCAN, the best at each charge that the defect held. A relaxation stops, often at its first step in the second functional, once it is predicted to gain under 4 meV more in the first or 8 meV in the second, and that gain is counted. One that runs out of steps may have up to 50 meV left. The size correction (after Kumagai and Oba) uses a static permittivity of 9 to 35 by axis.", "Only its likeliest places were calculated, so a lower one may have been missed. Only the nearest neighbours are listed, so longer bonds may be left out.", "The remaining notes are on the crystal's structure and ground state.", "The measured crystal that matches it was made under high pressure, and may be only metastable at normal pressure.", "A real form can lie above another if it is made at high pressure or temperature. DFT can also misrank two forms, as r²SCAN puts rutile above anatase, and hcp Co above bcc.", "The gap in r²SCAN is typically 20 to 30% too narrow, by our tests."], "caution": "Some of these results are doubtful; see the notes after them.", "values": {"host_band_gap_eV": 7.48, "stable_charges": [1, -1], "transition_levels": [{"charges": "+1/-1", "above_valence_band_eV": 4.71, "below_conduction_band_eV": 2.77}]}, "structure": {"cell": {"a": 5.245, "c": 18.638}, "sites": [["Ca", "3a", 0, 0, 0], ["Ca", "6c", 0, 0, 0.2032], ["P", "6c", 0, 0, 0.4051], ["O", "6c", 0, 0, 0.3233], ["O", "18h", 0.1602, 0.8398, 0.567]], "relaxed_in": "r²SCAN", "starting_structure": "a measured one from the Crystallography Open Database"}, "ground_state": {"method": "r²SCAN", "program": "our DFT code", "energy_above_hull_meV_per_atom": 15, "magnetic_order": "none"}, "notes_on_the_results": {"notes": ["VASP then ran HSE06 on three of the defect's structures and on the perfect cell, with the atoms held. Those are the states that were stable in r²SCAN or might become so, and the hybrid hasn't tested any other charge. The valence-band top is the perfect cell's highest level, moved by r²SCAN's step from its k-point to the true top, and the gap of 7.5 eV is HSE06's by our DFT code.", "As the Fermi level rises through the gap, the defect's charge goes from +1 to −1. (+1/−1) lies 4.71 eV above the valence-band top and 2.77 eV below the conduction-band bottom. It takes more than one electron at once (negative U), and there the charge 0 lies 1.29 eV higher.", "Counting from the valence-band top, the study from r²SCAN's energies, in the same gap, has (+1/−1) at 4.62 eV.", "At a charge of +1, it has 1 O at 1.06 Å. At a charge of −1, it has 1 P at 1.49 Å.", "HSE06 often makes so wide a gap too narrow, by a few tenths of an eV or, in the widest, by over 2 eV, so levels may lie further from one edge or both than is given, and one just inside the true gap may be missed.", "The remaining notes are on the crystal's structure and ground state.", "The crystal lies 15 meV per atom above another structure of this formula, one from the Materials Project in space group R3."]}, "run_times": {"this_property": ["Our DFT code, r²SCAN single point (13 atoms, 108 k-points): 6 s on 4 vCPUs (Intel Xeon).", "Our DFT code, HSE06 single point with band energies (13 atoms, 36 k-points, bands at 1 k-point): 14 s on 16 vCPUs (AMD EPYC).", "Our DFT code, r²SCAN single point with band energies (13 atoms, 196 k-points, bands at 4 k-points): 7 s on 4 vCPUs (Intel Xeon).", "Our DFT code, r²SCAN DFPT Γ-point phonons, permittivity and Born charges with their ground state (13 atoms, 108 k-points, further k-points of its own for the field's response): 18 s on 16 vCPUs (AMD EPYC).", "pydefect, finite-size charge corrections, 13 runs: 2 to 3 s each on 4 vCPUs, summing to 30 s.", "Its runs, timed or not, include those on the perfect crystal, and the semilocal search for the defect's structures."]}}